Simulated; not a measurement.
{"formula": "Zn4Si2O7(OH)2·H2O", "space_group": "Imm2", "property": "the elastic constants, and the bulk, shear and Young's moduli", "method": {"name": "small strains, starting from the crystal as relaxed in LAK", "program": "VASP 6.6.1", "run_in": "LAK", "as_run": ["VASP strained the relaxed crystal, in LAK."], "in_general": "The cell is strained slightly along each independent direction, its atoms are relaxed, and the elastic constants are read from the stresses, in the ground state's own method and magnetic order. The moduli are Hill's means for a dense polycrystal at 0 K. They say how a perfect crystal gives at first, and nothing of when it yields or breaks. Our DFT code, VASP or ABINIT gives the forces and stresses, and our own scripts fit the constants to them. Outside our DFT code they also relax the atoms, and they correct VASP's stress for its cutoff."}, "notes": ["VASP strained the relaxed crystal, in LAK."], "caution": "Some of these results are doubtful; see the notes after them.", "structure": {"cell": {"a": 8.429, "b": 10.797, "c": 5.134}, "sites": [["Zn", "8e", 0.204, 0.1626, 0], ["H", "4c", 0.3794, 0, 0.1738], ["H", "4c", 0.4113, 0, 0.6495], ["Si", "4d", 0, 0.1454, 0.5067], ["O", "2a", 0, 0, 0.5921], ["O", "2b", 0, 0.5, 0.0288], ["O", "4c", 0.3066, 0, 0.0281], ["O", "4d", 0, 0.1642, 0.194], ["O", "8e", 0.1595, 0.2044, 0.6339]], "relaxed_in": "LAK", "starting_structure": "a measured one from the Crystallography Open Database"}, "values": {"bulk_modulus_in_GPa": null, "shear_modulus_in_GPa": null, "Young's_modulus_in_GPa": null}, "notes_on_the_results": {"notes": ["Stiffness: a strain of about 1% moves atoms by up to 0.17 Å, too far for the stresses to be taken as linear in it, so there are no reliable elastic constants. The crystal is very soft along that motion, or unstable. Atoms of the site H1 move furthest, one of them roughly along [10−2], under the strain ε₂ = −1%, ε₅ = +1.5% (x along a and y in the plane of a and b).", "A linear fit to the stresses all the same gives, in GPa, C₁₁ = 120, C₁₂ = 92.6, C₁₃ = 63.6, C₂₂ = 155, C₂₃ = 60.2, C₃₃ = 127, C₄₄ = 14.0, C₅₅ = 33.7, C₆₆ = 22.3 (atoms relaxed under strains of about 1%, x along a and y in the plane of a and b). Hill's mean of those gives a bulk modulus of 91.5 GPa and a shear modulus of 24.5 GPa. These numbers may be far off, and don't count as results."]}, "run_times": {"this_calculation": ["The learned potential PET-OMat, finite-difference Hessian to precondition DFT's relaxation, 6 runs (20 atoms): 19 to 20 s each on 4 vCPUs (AMD EPYC), summing to 1.9 min.", "VASP, LAK relaxation in a fixed cell for the elastic constants, 6 runs (20 atoms, 96 k-points): from 19 min (8 steps) to 42 min (15 steps) on 16 vCPUs, summing to 3.3 h.", "Together these used 54 vCPU-hours."]}}